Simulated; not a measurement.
{"formula": "HgNpSnI6", "space_group": "P312", "property": "magnetic ground state among collinear orders", "method": {"name": "r²SCAN+rVV10", "program": "dft", "known_error": "On compounds of Ce, Yb and the actinides in our tests, it told rightly whether a magnet has a net moment or is an antiferromagnet in 29 of 41, and gave moments to 30 of 43 that have no magnetic order."}, "notes": ["The moments are spins alone, and a site's is that within a sphere whose radius is about 0.4 of its atom's shortest bond.", "The values with spin–orbit coupling rest on a further run, with no atom moved and the spins started along c. All the others leave it out. A small change in an actinide's spin doesn't show that the coupling matters little.", "A partly filled 5f shell has several states in r²SCAN, and a calculation can end in one that is up to 0.1 eV per atom above the lowest, with another gap and another ranking of the magnetic orders.", "The moments on neptunium are the spins alone, without the orbital moment, which opposes the spin and is usually as large or larger. The real moments on neptunium, and their order, may be quite different, or they may vanish.", "r²SCAN puts the filled 5f levels of neptunium too high and the empty ones too low, so the real gap may be much wider than r²SCAN's, as it was by 1.5 to 2 eV in our tests of three dioxides.", "The ground state's band edges weren't searched for again with spin–orbit coupling, so its gap with that may be too wide. The ground state's two gaps alone don't show whether spin–orbit coupling has inverted the bands."], "caution": "Some of these results are doubtful; see the notes after them.", "structure": {"cell": {"a": 7.921, "c": 7.458}, "sites": [["Hg", "1a", 0, 0, 0], ["Np", "1d", "1/3", "2/3", 0.5], ["Sn", "1f", "2/3", "1/3", 0.5], ["I", "6l", 0.0133, 0.3688, 0.2646]], "relaxed_in": "r²SCAN+rVV10", "starting_structure": "a calculated one from the Alexandria database"}, "values": {"magnetic_order": "antiferromagnetic", "kind_of_order_is_decided_in_this_method": true, "net_moment_μB_per_formula_unit": 0.0, "site_moments_μB": {"Np": [3.29, -3.29], "I": [0.04, -0.04]}, "with_spin_orbit": {"sizes_of_spin_moments_μB": {"Np": 3.09}}, "without_it_on_the_same_k_points": {"sizes_of_spin_moments_μB": {"Np": 3.29}}, "list_of_orders": [{"order": "the ground state's order (spins opposed in none of the Np–Np pairs at 7.46 Å and 2/3 at 7.92 Å)", "energy_meV_per_magnetic_atom": -2.2}, {"order": "spins opposed in all of the Np–Np pairs at 7.46 Å and 2/3 at 7.92 Å", "energy_meV_per_magnetic_atom": -0.6}, {"order": "spins opposed in all of the Np–Np pairs at 7.46 Å and none at 7.92 Å", "energy_meV_per_magnetic_atom": 0.0}, {"order": "parallel spins", "energy_meV_per_magnetic_atom": 0}]}, "ground_state": {"method": "r²SCAN+rVV10", "program": "dft", "energy_above_hull_meV_per_atom": 124}, "notes_on_the_results": {"notes": ["By their coarse meshes of k-points, the list's energies can be several meV off.", "The crystal's relaxation moved far from the starting structure.", "Spins are parallel out to 7.46 Å, and opposed in 2/3 of the Np–Np pairs at 7.92 Å and in 2/3 at 10.88 Å. The spins form alternating (100) layers, 6.9 Å apart. With its spins parallel, the net moment is 3.00 μB per formula unit, which counts the spin outside the spheres too.", "This is the lowest state found from eight collinear starts. The list's distances and energies, per Np, are from rougher runs with fewer k-points, on the structure relaxed from parallel spins. With the full k-points, and relaxed only where that promised a gain, this state lies 2.2 meV per Np below parallel spins. Relaxing this order promised next to no gain, so its structure is the one to which the parallel start relaxed."]}}